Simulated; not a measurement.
{"formula": "NaHoSe2", "space_group": "R-3m", "property": "lattice thermal conductivity", "of": {"temperature_K": 600}, "method": {"name": "the phonons' Boltzmann equation with three-phonon, four-phonon and isotope scattering, and wave-like tunnelling between branches, on forces from r²SCAN+rVV10", "program": "Our DFT code, phono3py 4.13 and FourPhonon 1.3, with our own scripts for the force constants", "known_error": "In our test of r²SCAN near 300 K on 7 crystals with such strongly damped phonons, it was typically a factor of 1.4 from the measured value, and mostly too low."}, "notes": ["The crystal is taken as perfectly ordered, and any mixing of its elements on one kind of site, as in a solid solution, would usually lower the conductivity, and greatly if their masses differ widely.", "The conductivity is a mean over directions, for the perfect lattice as it is at 0 K, whether or not that survives to this temperature.", "The force constants were fitted to the forces in 108 randomly displaced supercells, with Born charges found by perturbation theory in our DFT code with r²SCAN.", "The strongest bonds set the cubic forces' share, which says little of a loosely held atom.", "The carriers' medians are weighted by the heat that each mode carries, and that of the free path needn't be the product of the other two. These medians follow whichever modes still carry the heat, so more scattering can raise them.", "The carriers' speed along a direction is only its part that way, and the figures that name no direction are of the mean.", "Branches are counted from the lowest at each wavevector.", "The phonons' mesh has 3,969 wavevectors, and a listed mode's share of the heat is that of all its equivalent wavevectors together. The modes nearest Γ also stand for the longer waves that the mesh misses, so their shares, and those of the lowest frequencies, depend on the mesh. The four-phonon rates are sampled at random, so the lifetime and share of a mode that is scattered mostly that way can be far off.", "Tunnelling between branches is in the conductivity, and is left out of the shares of the heat and of the medians.", "The 4f levels of Ho, which scatter phonons and hold heat in a real crystal, are left out.", "Wavevectors q are in the reciprocal axes of the conventional cell.", "Our tests of these vibrations against measurement had no crystal with a partly filled 4f shell in the core.", "The remaining notes are on the crystal's structure and ground state.", "Ho is calculated as trivalent, with its 4f electrons held in the core, so their moment and levels are left out. Its PAW file is pslibrary's, regenerated with an added f projector that was set by agreement with VASP.", "The gap in r²SCAN+rVV10 is usually too narrow, but the 4f levels that are left out, above all Pr's and Tb's, can really lie inside a wide gap, and make the real one narrower still."], "caution": "Some of these results are doubtful; see the notes after them.", "structure": {"cell": {"a": 4.085, "c": 20.578}, "sites": [["Na", "3a", 0, 0, 0], ["Ho", "3b", 0, 0, 0.5], ["Se", "6c", 0, 0, 0.2439]], "relaxed_in": "r²SCAN+rVV10", "starting_structure": "a calculated one from the Materials Project"}, "values": {"conductivity_W_per_m_K": 1.8, "conductivity_by_axis_W_per_m_K": {"a": 2.3, "b": 2.3, "c": 0.84}, "isotopically_pure_conductivity_W_per_m_K": 1.8, "conductivity_in_100_nm_grains_W_per_m_K": 1.6, "conductivity_by_axis_within_one_100_nm_grain_W_per_m_K": {"a": 2.0, "b": 2.0, "c": 0.7}, "frequency_below_which_heat_is_carried_in_100_nm_grains_cm-1": {"50%": 67, "90%": 140}, "percent_of_heat_by_the_lowest_three_branches_in_100_nm_grains": 84, "lattice_thermal_diffusivity_mm2_per_s": 1.1, "isochoric_heat_capacity_MJ_per_m3_K": 1.66, "heat_carriers": {"median_free_path_nm": 8.9, "median_speed_km_per_s": 1.8, "median_lifetime_ps": 5.4, "percent_of_heat_capacity_that_carries_half_the_heat": 4.2}, "heat_carriers_along_the_best_direction": {"median_speed_km_per_s": 1.4, "median_lifetime_ps": 5.4, "percent_of_heat_capacity_that_carries_half_the_heat": 2.8}, "heat_carriers_along_the_worst_direction": {"median_speed_km_per_s": 1.1, "median_lifetime_ps": 5.6, "percent_of_heat_capacity_that_carries_half_the_heat": 0.82}, "frequency_below_which_heat_is_carried_cm-1": {"50%": 64, "90%": 136}, "percent_of_heat_by_frequency_cm-1": {"0 to 20": 9, "20 to 40": 15, "40 to 60": 19, "60 to 80": 26, "80 to 100": 16, "100 to 120": 2, "120 to 140": 4, "140 to 160": 5, "over 160": 4}, "percent_of_heat_by_branch": {"1": 18, "2": 32, "3": 36, "4": 2, "5": 2, "6": 2, "7 to 12": 8}, "modes_that_carry_the_most_heat": [{"branch": 3, "at": "q = (1/21, 0, 0)", "equivalent_wavevectors": 6, "frequency_cm-1": 19, "speed_km_per_s": 4.2, "lifetime_ps": 24, "percent_of_heat": 2.6}, {"branch": 2, "at": "q = (1/21, 0, 1/3)", "equivalent_wavevectors": 6, "frequency_cm-1": 15, "speed_km_per_s": 2.2, "lifetime_ps": 51, "percent_of_heat": 1.6}, {"branch": 1, "at": "q = (0, 1/21, 1/3)", "equivalent_wavevectors": 6, "frequency_cm-1": 15, "speed_km_per_s": 2.2, "lifetime_ps": 50, "percent_of_heat": 1.5}, {"branch": 2, "at": "q = (1/21, 0, 0)", "equivalent_wavevectors": 6, "frequency_cm-1": 11, "speed_km_per_s": 2.6, "lifetime_ps": 26, "percent_of_heat": 1.0}, {"branch": 3, "at": "q = (0, 0, 1/3)", "equivalent_wavevectors": 2, "frequency_cm-1": 18, "speed_km_per_s": 3.2, "lifetime_ps": 32, "percent_of_heat": 1.0}, {"branch": 2, "at": "q = (2/21, 0, 1/3)", "equivalent_wavevectors": 6, "frequency_cm-1": 23, "speed_km_per_s": 2.1, "lifetime_ps": 45, "percent_of_heat": 1.0}, {"branch": 3, "at": "q = (1/21, 1/21, 0)", "equivalent_wavevectors": 6, "frequency_cm-1": 32, "speed_km_per_s": 4.0, "lifetime_ps": 11, "percent_of_heat": 0.9}, {"branch": 3, "at": "q = (2/21, 1/21, 0)", "equivalent_wavevectors": 12, "frequency_cm-1": 48, "speed_km_per_s": 3.8, "lifetime_ps": 6.7, "percent_of_heat": 0.8}], "heat_capacity_weighted_anharmonic_linewidth_percent_of_frequency": 4.4, "that_linewidth_without_four_phonon_scattering_percent": 2.0, "cubic_forces_at_classical_thermal_displacements_percent_of_harmonic": 29, "four_phonon_percent_of_heat_carrying_phonons_scattering": 18, "tunnelling_percent_of_conductivity": 9}, "ground_state": {"method": "r²SCAN+rVV10", "program": "our DFT code", "energy_above_hull_meV_per_atom": 0, "magnetic_order_without_4f_moments": "none"}, "notes_on_the_results": {"notes": ["The conductivity would be 33% higher without four-phonon scattering, and 1% higher in the relaxation-time approximation.", "Our own correction for the longest sound waves, which phono3py's mesh samples poorly, gives 4% of the conductivity.", "The grains' walls are taken to scatter every phonon. The conductivity in grains includes 0.16 W/(m K) of tunnelling, which was calculated again with the walls' scattering added to the modes' widths. The values by axis within one grain include tunnelling.", "Tunnelling isn't calculated again for the mean values without four-phonon scattering and with one isotope of each element, but is held at 0.15 W/(m K).", "By the fitted force constants, the lowest optical mode at Γ is 113 cm⁻¹, moving the atoms mostly perpendicular to c, with 44% of its kinetic energy on Ho, 35% on Na and 20% on Se; and the lowest mode of the waves that double the cell, at q = (0, 0, 3/2), is 36 cm⁻¹, moving the atoms mostly perpendicular to c, with 60% of its kinetic energy on Ho and 40% on Se. Under 40 cm⁻¹ the fit can be off by tens of cm⁻¹, and can hide a weak instability. A mode can be low because its atoms are heavy, so these shares needn't show which atom is held most loosely.", "At 600 K its phonons are strongly damped. Heat then also shifts their frequencies, which is left out, and can change the value by a third or more.", "A separate calculation of its harmonic spectrum, by frozen waves, found no imaginary mode at its own wavevectors."]}, "run_times": {"this_property": ["Drawing of randomly displaced supercells: 1 s on 4 vCPUs (AMD EPYC).", "Our DFT code, r²SCAN+rVV10 single point, 54 runs: from 9 s (32 atoms, 2×2×2 k-mesh) to 37 s (32 atoms, 24 k-points) on 16 vCPUs (AMD EPYC), summing to 13 min.", "Our DFT code, r²SCAN+rVV10 single point, 58 runs: from 7 s (16 atoms, 2×2×2 k-mesh) to 33 s (24 atoms, 12 k-points) on 4 vCPUs (AMD EPYC), summing to 20 min.", "Our DFT code, r²SCAN DFPT permittivity and Born charges with their ground state (4 atoms, 108 k-points, 864-point k-mesh for the field's response in a reduced basis, 1,176-point k-mesh for the sum of the electric susceptibility): 3.9 min on 4 vCPUs (AMD EPYC).", "phono3py and FourPhonon, phonon Boltzmann transport with three-phonon scattering and randomly sampled four-phonon processes, after a fit of force constants to given forces (4 atoms, 3,969 three-phonon q-points): 3.0 min on 16 vCPUs (Intel Xeon).", "Together these used 5.8 vCPU-hours."]}}